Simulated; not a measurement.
{"title": "Electromigration barriers: the Sc vacancy on Al2Sc(110)", "crystal": {"formula": "Al2Sc", "structure": "C15", "space group": "Fd-3m (227)", "r²SCAN conventional cell's edges in Å, and its angles": [7.557, 7.557, 7.557, 90.0, 90.0, 90.0]}, "face": "An ideal cut, bare and relaxed, with no search for a reconstruction or segregation. It has Al and Sc outermost. Of this plane's 2 ideal cuts it's the lowest in r²SCAN, at the exact composition. Those cuts are all between whole layers. A face with only part of its top layer wasn't among them, and can be lower.", "method": "Plane-wave PAW DFT, in a periodic slab of 96 atoms, 9.4 Å thick, with its lowest layers held, about 15 Å of vacuum and a dipole correction, at the perfect crystal's lattice at 0 K, with no spin–orbit coupling or zero-point energy. The learned potential PET-MAD proposed the starting structures, and gives none of the values. Structures and vibrations are r²SCAN's, without spin, with 0.25 eV of Gaussian smearing and k-points about 0.24 Å⁻¹ apart. Energies are single points on an interpolated mesh that is twice as fine, extrapolated from 0.15 eV of smearing to none, each with a search for lower electronic and magnetic states at 0.42 Å⁻¹. PBEsol and RPBE take those structures, scaled to their own volumes of the crystal. The smooth cutoff's middle is 360 eV in r²SCAN and 360 eV in the others.", "lab_check": "This method missed its lab check. The main method differed from 11 measured barriers of a metal's own adatom, on faces of Al, Cu, Ir, Rh and W, by 22% on average (9 too high), and gave no value for 1 more. Our limit for passing is 20%. Vacancies, formation energies and compounds' faces are unchecked.", "our_tests": "In r²SCAN, on pure metals, larger slabs moved 47 defects' easiest barriers on average by 5% of their mean size (0.29 eV at most, and 8 by over 10%), their formation energies by 10% (0.22 eV, and 22), and 39 activation energies by 4% (0.28 eV, and 7). Denser k-points moved barriers and activation energies by under 1% on average, and δD's prefactor by up to twofold. Compounds' faces weren't tested so. A search can miss a lower form or route. ", "about": "As this defect travels it carries 1 Sc atom the other way. A migration barrier is the highest saddle of the lowest route found on which the defect advances without end, over the lowest form that has the same atoms, which needn't lie on that route. How much it carries depends on its number too, so the activation energy adds its formation energy, with atoms taken from or given to the bulk. That is an effective energy at 300 °C, with the chemical potentials that the bulk's single defects set at the exact composition. δD is its number per area in equilibrium, with its vibrations' entropy, times its diffusion coefficient and an atom's volume, on a terrace with no steps or thermal expansion. Neither δD nor the activation energy is given where it forms for under 0.15 eV in this slab, since a face with so cheap a defect wouldn't stay as it was cut. Rates are from classical harmonic transition-state theory, with the forms in equilibrium with each other, and are poor for barriers under about 0.15 eV. All methods use r²SCAN's vibrations of all the free atoms, in which any mode under 0.9 THz counts as that, but for a saddle's unstable one. Diffusion is that of a walk on the listed hops. A hop with no prefactor of its own takes that of r²SCAN's limiting one, and a form with no vibrations of its own takes the entropy of r²SCAN's lowest. The walk's count of parallel paths can be threefold off. The temperatures stand for a working chip, an accelerated test and the hottest step in making its wiring, at zero pressure. The current's force isn't calculated here. Lengths are in Å, volumes in Å³, charges in e and moments in μB. Bader charges are rough, and are left out where the program found their basins unstable.", "search": {"about": "The potential tried hops of near atoms of either element into an empty site, and of two in a chain where one alone fell back. The defect had to stay within about 5 Å across, with at most three further misplaced atoms or empty sites, and no deeper than 1.6 Å. That width left out its displaced neighbours. It sought no saddle over 7 eV. r²SCAN screened the likely hops by single points, and refined the lowest routes by climbing-image elastic bands.", "on the potential": {"forms": 18, "elastic bands": 78}, "in r²SCAN": {"single points": 9, "relaxations": 1, "elastic bands": 1}}, "supercell": [[10.6872, -7.557, 0.0], [10.6872, 7.557, 0.0], [0.0, 0.0, 24.0]], "top layers of the clean face, in r²SCAN": {"Al": {"mean Bader charge": -0.71, "mean moment": 0.01}, "Sc": {"mean Bader charge": 1.21, "mean moment": 0.26}}, "forms, with energies over each method's lowest": [{"form": 1, "energy, eV": {"r²SCAN": 0.0, "PBEsol": 0.0, "RPBE": 0.0}, "in r²SCAN": {"parts": [{"part": "Sc vacancy", "site's depth under the top": 0.2, "neighbours": {"Sc": "1 at 2.91, 2 at 3.29", "Al": "4 at 3.02, 2 at 3.11, 1 at 3.18"}, "neighbours in the perfect cell": {"Al": "2 at 2.96, 2 at 2.99, 1 at 3.01, 2 at 3.07", "Sc": "1 at 3.08, 2 at 3.37"}}], "structure": {"elements, in order": "Al24Sc8Al40Sc23", "positions": [[10.6872, -2.8339, 6.5], [2.6718, 0.9446, 6.5], [12.0231, -0.9446, 7.8359], [14.6949, -0.9446, 7.8359], [2.6718, 0.9446, 9.1718], [10.6872, -2.8339, 9.1718], [16.0307, -2.8339, 6.5], [8.0154, 0.9446, 6.5], [17.3666, -0.9446, 7.8359], [9.3513, 6.6123, 7.8359], [8.0154, 0.9446, 9.1718], [16.0307, -2.8339, 9.1718], [10.6872, 4.7231, 6.5], [13.359, 0.9446, 6.5], [1.3359, -0.9446, 7.8359], [4.0077, -0.9446, 7.8359], [13.359, 0.9446, 9.1718], [10.6872, 4.7231, 9.1718], [5.3436, -2.8339, 6.5], [18.7025, 0.9446, 6.5], [6.6795, -0.9446, 7.8359], [9.3513, -0.9446, 7.8359], [18.7025, 0.9446, 9.1718], [5.3436, -2.8339, 9.1718], [10.6872, -5.6678, 7.8359], [13.359, -3.7785, 7.8359], [5.3436, 1.8892, 7.8359], [8.0154, 3.7785, 7.8359], [10.6872, 1.8892, 7.8359], [13.359, 3.7785, 7.8359], [16.0307, 1.8892, 7.8359], [8.0154, -3.7785, 7.8359], [4.0028, 2.839, 10.5363], [12.0275, -4.7182, 10.5362], [10.6916, -2.8441, 11.8715], [2.6715, 0.9569, 11.8753], [12.0172, -0.9271, 13.1603], [14.7005, -0.928, 13.1599], [2.6711, 0.8562, 14.7002], [10.6587, -2.8266, 14.6308], [4.0195, 2.7914, 15.8593], [12.0116, -4.7638, 15.8614], [9.351, 2.8305, 10.5183], [6.6773, 2.8308, 10.5261], [16.0265, -2.844, 11.8716], [8.016, 0.9444, 11.8666], [17.3639, -0.9569, 13.1897], [9.3489, 6.6038, 13.194], [8.0357, 0.8584, 14.6978], [16.0578, -2.8267, 14.6313], [9.3633, 2.8028, 15.8651], [6.6824, 2.8276, 15.8792], [14.6958, 2.8379, 10.5124], [12.0218, 2.8379, 10.5126], [10.687, 4.7183, 11.86], [13.3585, 0.948, 11.8234], [1.336, -0.9525, 13.1845], [4.0069, -0.9524, 13.1842], [13.3587, 0.9991, 14.5106], [10.6831, 4.7669, 14.6862], [14.6865, 2.7995, 15.8668], [12.0315, 2.7992, 15.8675], [9.3532, -4.726, 10.5261], [6.6796, -4.7265, 10.5178], [5.3434, -2.8385, 11.8596], [18.7012, 0.9441, 11.8666], [6.6812, -0.9526, 13.1939], [9.3534, -0.9565, 13.1897], [18.6816, 0.8587, 14.6976], [5.3473, -2.7902, 14.6854], [9.3481, -4.7294, 15.8802], [6.6674, -4.7538, 15.864], [13.359, -1.9036, 10.5797], [10.6898, -7.5401, 10.5476], [10.6931, -5.6632, 13.1775], [13.3587, -3.7049, 13.3293], [10.6773, -7.5, 15.6708], [8.0211, 5.6506, 10.5396], [5.3408, 0.0168, 10.5473], [5.3372, 1.8939, 13.1769], [8.0345, 3.7556, 13.1613], [7.9963, 5.566, 15.6605], [5.3521, 0.0564, 15.6705], [13.3587, 5.6514, 10.5348], [10.6741, 0.0172, 10.5238], [10.696, 1.8727, 13.1674], [13.3586, 3.7891, 13.1413], [13.359, 5.5675, 15.6589], [10.7396, 0.0287, 15.6471], [8.0098, -1.9063, 10.5396], [16.0438, 0.0166, 10.5241], [16.0214, 1.8731, 13.1673], [7.9959, -3.8018, 13.1611], [8.0344, -1.9914, 15.6604], [15.9775, 0.0273, 15.6457]]}}}], "hops, with energies likewise": [{"hop": 1, "from form": 1, "to form": 1, "moves": ["Sc goes 3.22 Å, from Sc's site to Sc's site"], "saddle, eV": {"r²SCAN": 1.04, "PBEsol": 1.02, "RPBE": 0.97}, "r²SCAN Vineyard prefactor from form 1, THz": 15.0}], "directions": {"along [-110]": {"the hops in one period of r²SCAN's route, each in some orientation and sense": [1, 1], "limiting hop": {"r²SCAN": 1, "PBEsol": 1, "RPBE": 1}, "migration barrier, eV": {"r²SCAN": 1.04, "PBEsol": 1.02, "RPBE": 0.97, "spread": "0.08 eV, or 8% of their mean size"}, "activation energy, with its formation, eV": {"r²SCAN": 1.48, "PBEsol": 1.57, "RPBE": 1.38, "spread": "0.19 eV, or 13% of their mean size"}, "rates": {"r²SCAN unstable mode, i THz": 3.0, "r²SCAN Vineyard prefactor from form 1, in the fixed cell, THz": 15.0, "log10 of the passages over one such saddle each way, per second, over the number of defects in the lowest form": {"100 °C": {"r²SCAN": -0.9, "PBEsol": -0.6, "RPBE": 0.1, "spread": 1.0}, "300 °C": {"r²SCAN": 4.0, "PBEsol": 4.2, "RPBE": 4.7, "spread": 0.7}, "400 °C": {"r²SCAN": 5.3, "PBEsol": 5.5, "RPBE": 5.9, "spread": 0.6}}}, "log10 of the defect's own diffusion coefficient at 300 °C, in cm²/s": {"r²SCAN": -11.2, "PBEsol": -10.9, "RPBE": -10.5}, "log10 of δD, in cm³/s": {"100 °C": {"r²SCAN": -29.5, "PBEsol": -30.7, "RPBE": -28.1, "spread": 2.6}, "300 °C": {"r²SCAN": -22.5, "PBEsol": -23.3, "RPBE": -21.6, "spread": 1.7}, "400 °C": {"r²SCAN": -20.6, "PBEsol": -21.2, "RPBE": -19.8, "spread": 1.4}}, "limiting saddle, in r²SCAN": {"moving atoms": [{"element": "Sc", "off the straight line": 0.05, "neighbours": {"Al": "1 at 2.73, 2 at 2.77"}}], "structure": {"elements, in order": "Al24Sc8Al40Sc23", "positions": [[10.6872, -2.8339, 6.5], [2.6718, 0.9446, 6.5], [12.0231, -0.9446, 7.8359], [14.6949, -0.9446, 7.8359], [2.6718, 0.9446, 9.1718], [10.6872, -2.8339, 9.1718], [16.0307, -2.8339, 6.5], [8.0154, 0.9446, 6.5], [17.3666, -0.9446, 7.8359], [9.3513, 6.6123, 7.8359], [8.0154, 0.9446, 9.1718], [16.0307, -2.8339, 9.1718], [10.6872, 4.7231, 6.5], [13.359, 0.9446, 6.5], [1.3359, -0.9446, 7.8359], [4.0077, -0.9446, 7.8359], [13.359, 0.9446, 9.1718], [10.6872, 4.7231, 9.1718], [5.3436, -2.8339, 6.5], [18.7025, 0.9446, 6.5], [6.6795, -0.9446, 7.8359], [9.3513, -0.9446, 7.8359], [18.7025, 0.9446, 9.1718], [5.3436, -2.8339, 9.1718], [10.6872, -5.6678, 7.8359], [13.359, -3.7785, 7.8359], [5.3436, 1.8892, 7.8359], [8.0154, 3.7785, 7.8359], [10.6872, 1.8892, 7.8359], [13.359, 3.7785, 7.8359], [16.0307, 1.8892, 7.8359], [8.0154, -3.7785, 7.8359], [4.0025, 2.8412, 10.5385], [12.0228, -4.7306, 10.5183], [10.666, -2.8514, 11.8063], [2.6682, 0.96, 11.8782], [12.0231, -0.9446, 12.9763], [14.6603, -0.9412, 13.2237], [2.6631, 0.8933, 14.7119], [10.5974, -2.9747, 14.4617], [4.0132, 2.8135, 15.8773], [12.0102, -4.677, 15.8922], [9.3565, 2.8265, 10.5385], [6.6795, 2.8339, 10.5415], [16.0158, -2.8358, 11.8849], [8.0304, 0.9466, 11.8849], [17.3472, -0.9502, 13.2107], [9.3446, 6.6003, 13.2037], [8.0051, 0.9165, 14.6702], [16.0411, -2.8057, 14.6702], [9.3459, 2.8543, 15.8773], [6.6795, 2.8339, 15.9164], [14.6976, 2.8478, 10.5113], [12.0235, 2.8414, 10.5183], [10.6909, 4.7077, 11.8782], [13.3802, 0.9622, 11.8063], [1.336, -0.9446, 13.1957], [4.0145, -0.9325, 13.2037], [13.4489, 1.0855, 14.4617], [10.696, 4.7744, 14.7119], [14.7054, 2.8524, 15.9048], [12.0361, 2.7878, 15.8922], [9.3486, -4.737, 10.5113], [6.6795, -4.7231, 10.521], [5.3479, -2.8299, 11.8709], [18.6983, 0.9407, 11.8709], [6.699, -0.939, 13.2106], [9.3859, -0.9481, 13.2237], [18.6757, 0.8677, 14.7086], [5.3706, -2.7569, 14.7086], [9.3409, -4.7416, 15.9048], [6.6795, -4.7231, 15.8785], [13.3697, -1.9104, 10.533], [10.6867, -7.5429, 10.5451], [10.688, -5.6836, 13.1651], [13.331, -3.6805, 13.3171], [10.6796, -7.4868, 15.681], [8.0156, 5.6481, 10.554], [5.3434, 0.0197, 10.554], [5.3109, 1.9201, 13.183], [8.0482, 3.7477, 13.183], [7.9916, 5.5866, 15.6813], [5.3675, 0.0811, 15.6813], [13.3595, 5.6536, 10.5451], [10.6765, 0.0212, 10.533], [10.7152, 1.7913, 13.3171], [13.3582, 3.7943, 13.1651], [13.3667, 5.5976, 15.681], [12.023, -0.9445, 15.7013], [7.9993, -1.9072, 10.5267], [16.0469, 0.018, 10.5267], [16.0452, 1.9032, 13.1686], [8.001, -3.7924, 13.1686], [8.0949, -1.9543, 15.664], [15.9513, 0.0651, 15.664]]}}}, "across [-110]": "The search found no route that advances without end."}, "for reference, copper's vacancy on (111), calculated alike": {"migration barrier, eV": {"r²SCAN": 0.74, "PBEsol": 0.75, "RPBE": 0.63}, "activation energy, with its formation, eV": {"r²SCAN": 1.61, "PBEsol": 1.68, "RPBE": 1.35}}, "doubts": ["Some of these results are doubtful; see the notes after them."], "notes_on_the_results": {"doubts": ["The search found other magnetic states, lower by up to 0.02 eV in r²SCAN. Their energies are used, but their structures weren't relaxed again. r²SCAN tends to overstate metals' magnetism.", "In r²SCAN the Al adatom on (110) forms for under 0.15 eV, so in equilibrium this face wouldn't stay as it was cut."]}, "run_times": ["r²SCAN relaxation of the crystal, and its stresses in each functional, in the DFT code (6 atoms): 34 s on 16 vCPUs (AMD EPYC).", "r²SCAN relaxation of the clean face in the DFT code (24 atoms): 16 s on 16 vCPUs (AMD EPYC).", "r²SCAN relaxation (96 atoms): 9 s on one H100.", "r²SCAN single point, with a search for lower electronic states, in the DFT code, 3 runs (95 to 96 atoms): 60 to 88 s each on one H100.", "PBEsol single point, with a search for lower electronic states, in the DFT code, 3 runs (95 to 96 atoms): 16 to 22 s each on one H100.", "RPBE single point, with a search for lower electronic states, in the DFT code, 3 runs (95 to 96 atoms): 17 to 39 s each on one H100.", "r²SCAN vibrations in the DFT code (96 atoms): 31 s on one H100.", "search for forms and paths on a learned potential (95 atoms): 703 s on 16 vCPUs (AMD EPYC).", "r²SCAN single points on proposed structures in the DFT code, 2 runs (95 atoms): 11 to 13 s each on one H100.", "r²SCAN relaxation (95 atoms): 34 s on 16 vCPUs (Intel Xeon).", "r²SCAN climbing-image elastic band in the DFT code (95 atoms): 223 s on 16 vCPUs (AMD EPYC).", "r²SCAN vibrations, for some of the atoms, in the DFT code, 6 runs (95 atoms): 1,145 to 4,624 s each on 16 vCPUs (AMD EPYC, Intel Xeon)."]}